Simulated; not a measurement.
{"formula": "MnIr5Ga4", "space_group": "P4/mmm", "property": "altermagnetism and spin splitting", "method": {"name": "r²SCAN", "program": "dft", "known_error": "Its classing of a given order agreed with a second analysis for all 137 antiferromagnets in our tests, so it is as sure as the calculated order and structure."}, "notes": ["The values leave out spin–orbit coupling.", "The remaining notes are on the crystal's structure and ground state.", "r²SCAN can give a metal moments that are too large, or that the real one lacks, and can choose the wrong order."], "values": {"is_altermagnet": false, "largest_spin_moment_within_a_sphere_μB": 3.92}, "structure": {"cell": {"a": 3.034, "c": 15.102}, "sites": [["Mn", "1a", 0, 0, 0], ["Ir", "1d", 0.5, 0.5, 0.5], ["Ir", "2h", 0.5, 0.5, 0.1043], ["Ir", "2h", 0.5, 0.5, 0.3017], ["Ga", "2g", 0, 0, 0.1974], ["Ga", "2g", 0, 0, 0.3994]], "relaxed_in": "r²SCAN", "starting_structure": "a calculated one from the Alexandria database"}, "ground_state": {"method": "r²SCAN", "program": "dft", "energy_above_hull_meV_per_atom": 22, "magnetic_order": "antiferromagnetic"}, "notes_on_the_results": {"notes": ["In the calculated order, spins are parallel out to 13.57 Å, and opposed in all of the Mn–Mn pairs at 15.10 Å and in none at 15.17 Å. The real crystal's pattern can be another.", "It isn't an altermagnet, since a translation takes one spin's atoms to the other's, which makes the two spins' bands the same at every k-point. None of the orders that were searched is one."]}}